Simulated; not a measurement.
{"formula": "TlSrIO6", "space_group": "P-31c", "property": "electric field gradients and quadrupole couplings", "method": {"name": "r²SCAN", "program": "dft", "known_error": "In our tests on 74 crystals, 83 quadrupole couplings of various elements lay typically 10% from the measured ones, and within 25% four times in five, though small ones can be far off."}, "notes": ["The gradients are for atoms at rest. Vzz is the tensor's principal value of largest size. A coupling is the size of eQVzz/h, for the isotope's tabulated quadrupole moment Q (Stone, IAEA, INDC(NDS)-0833, 2021).", "Spin–orbit coupling is left out, which can move the gradients at and beside Tl and I. In our tests it moved some heavy elements' by next to nothing, and Bi's in Bi₂Se₃ by over half.", "We haven't compared a gradient at Tl with measurement, so the known error doesn't cover it.", "The remaining notes are on the crystal's structure and ground state.", "The gap in r²SCAN is typically 20 to 30% too narrow, by our tests."], "values": {"sites": {"Tl": {"Vzz_1e21_V_per_m2": 18.7, "asymmetry": 0.0}, "Sr": {"Vzz_1e21_V_per_m2": -1.39, "asymmetry": 0.0, "isotope": "87Sr", "quadrupole_coupling_size_MHz": 10.2, "highest_NQR_line_MHz": 1.7}, "I": {"Vzz_1e21_V_per_m2": 1.63, "asymmetry": 0.0, "Vzz_axis": "along c", "isotope": "127I", "quadrupole_coupling_size_MHz": 27.1, "highest_NQR_line_MHz": 8.12}, "O": {"Vzz_1e21_V_per_m2": 13.7, "asymmetry": 0.58, "isotope": "17O", "quadrupole_coupling_size_MHz": 8.46, "highest_NQR_line_MHz": 2.4}}}, "structure": {"cell": {"a": 5.546, "c": 10.319}, "sites": [["Tl", "2c", "1/3", "2/3", 0.25], ["Sr", "2b", 0, 0, 0], ["I", "2d", "2/3", "1/3", 0.25], ["O", "12i", 0.0495, 0.3942, 0.6442]], "relaxed_in": "r²SCAN", "starting_structure": "a guess, made by putting other elements into another crystal's structure, and relaxing or resizing it with learned potentials"}, "ground_state": {"method": "r²SCAN", "program": "dft", "energy_above_hull_meV_per_atom": 0, "magnetic_order": "none"}, "notes_on_the_results": {"notes": ["By Löwdin's projections, I's p orbital along the axis of Vzz holds 0.82 electrons, and the two across it 0.83 each on average. These counts move charge from anions to cations, so they compare only between sites with like neighbours, and to about 0.03 electron. In our tests an imbalance of under 0.2 electron followed the gradient poorly."]}, "run_times": {"this_property": ["r²SCAN single point with electric field gradients (18 atoms, 196 k-points): 22 s on 4 vCPUs (Intel Xeon).", "r²SCAN single point (18 atoms, 196 k-points): 35 s on 4 vCPUs (Intel Xeon).", "Together these used 3.8 vCPU-minutes."]}}